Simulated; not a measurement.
{"formula": "Ba2AuGe", "space_group": "P2_1/m", "property": "Bader charges", "method": {"name": "r²SCAN, with Bader's analysis of the density", "program": "our DFT code", "known_error": "In our tests on over 100 crystals, our DFT code's and VASP's mean charges of an element differed by 0.01 e in the median, and by about 0.3 e at most, in perchlorates, where our DFT code's match a calculation with all the electrons."}, "notes": ["A Bader charge is not an oxidation state: in a salt it's usually smaller, and in an alloy it also counts how the atoms share the space.", "Our own script averages the atoms' charges, and gives any maximum of the density on a bond between two like atoms of a non-metal or metalloid to those atoms.", "Electrons between the atoms, as in an electride, count as an atom's unless the density has a maximum there.", "The values leave out spin–orbit coupling."], "structure": {"cell": {"a": 6.437, "b": 4.763, "c": 9.282, "beta": 108.11}, "sites": [["Ba", "2e", 0.2064, 0.25, 0.424], ["Ba", "2e", 0.713, 0.25, 0.9334], ["Au", "2e", 0.176, 0.25, 0.7772], ["Ge", "2e", 0.6503, 0.25, 0.2829]], "relaxed_in": "r²SCAN", "starting_structure": "a calculated one from the Alexandria database"}, "values": {"mean_charges_e": {"Ba": 1.2, "Au": -1.22, "Ge": -1.17}, "mean_basin_volumes_Å3": {"Ba": 31.2, "Au": 36.5, "Ge": 36.3}}, "ground_state": {"method": "r²SCAN", "program": "our DFT code", "energy_above_hull_meV_per_atom": 74, "magnetic_order": "none"}, "run_times": {"this_property": ["Our DFT code, r²SCAN single point with Bader charges (8 atoms, 336 k-points): 13 s on 16 vCPUs (Intel Xeon)."]}}